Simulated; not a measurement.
{"property": "cleavage", "host": "Mg", "host_structure": "hcp", "plane": "(1 0 -1 0)", "series": ["The cleavage of hcp Mg", "The cleavage of hcp crystals on (1 0 -1 0)"], "definition": "The work of separation is the energy to part the crystal at a cut, per unit area, and so is the sum of the two new faces' energies. The rigid one moves the two sides apart with no atom relaxed, and the traction is its slope with the opening. The cut is the one with the lowest relaxed work that was found in the plane's own cell, and the lowest work also counts any wider cell that was searched. Griffith's toughness is the stress intensity at which a sharp mode-I crack on this plane releases the lowest work, by anisotropic elasticity in plane strain. It is given as a range over the directions of the crack's front. It leaves out lattice trapping and plastic flow, so a ductile metal's real toughness is far higher. The z axis is the plane's normal, so a slab's upper face is (1 0 -1 0).", "method": "r²SCAN in VASP 6.6.1 (a patched build), on 12 atoms that are 16.5 Å thick, in a cell of 3.17 × 5.14 Å, with about 12.5 Å of vacuum once they're apart. The learned potential PET-MAD ranked 3 cuts of the plane's own cell, and searched the lowest for other forms, in 66 relaxations from shakes and bursts of heat. It searched 3 doubled cells and the 2×2 one likewise, for reconstructions and stepped cuts, in 570 more. r²SCAN then relaxed the starts that are listed, and every value and structure here is DFT's. No atom was added or removed, and a reconstruction of a longer period would be missed. Proposed forms in which a layer peels off, or a whole dense plane of a clean face slides onto other sites, were left out, since in a metastable crystal they begin another phase. The slab's middle, with 4 of its atoms, was held as in the crystal. The rest was relaxed on 128 k-points, and the energy is on 338 k-points, with Methfessel–Paxton smearing of 0.4 eV and, where its faces differ, a dipole correction. A relaxation had that only if the slab has a gap and its two vacuum levels differ by over 1 eV. The closed cell has the same points in the plane, and its cut was opened by lengthening its third vector, with fewer points along that as it opens, which can move the curve's tail by up to 3% of the work. All values are from plane waves to 600 eV and the PAW dataset Mg. Stresses were corrected for the basis's Pulay stress. The clean cells were run without spin. PBEsol, RPBE and r²SCAN+rVV10 repeated the key energies, and the traction at r²SCAN's peak, as single points on its structures, strained to their own lattices, but for r²SCAN+rVV10, which is on r²SCAN's. The other functionals had the starting moments of r²SCAN's magnetic states, and tried no others. Bader's charges aren't given, since this crystal's density seems to have maxima between its atoms, each of which critic2 gives to one neighbour by chance. Neighbours are listed out to 3.85 Å, or to 1.22 times the nearest one's distance if that is more, and gaps are those on the k-mesh. There is no spin–orbit coupling, zero-point motion or temperature.", "known_errors": "The main method missed its check against published measurements, most of them taken from abstracts or at second hand: Griffith's toughness was off by 64% (1.3 MPa√m) at the median of 12 measured planes of metallic crystals, and too low in 9, as plastic flow adds to the real one, and the order was right in 60% of the pairs whose measurements differ by over 30%. The plane of lowest toughness was one that is seen to cleave most readily in 36 of 47 crystals. In a sample of planes, a finer k-mesh or a thicker slab moved the work by under 1%, but by 3% where a face reconstructs deeply. Single points in a second code, our DFT code, on the same structures gave most works within 2%, and all within about 4%. With dispersion a slab still attracts its images: twice the vacuum raised such functionals' works by up to 0.013 J/m², which is 3% of a layered crystal's. A harder search of the wider cells was then added wherever a wider form competes, except in metallic elements, but such a plane may have a still lower one. The traction is that of the cut of the lowest rigid work, and on the learned potential another cut's peak is over 10% lower in 4% of planes.", "rigid_work_of_separation_J_per_m2": {"r2SCAN": 1.441, "PBEsol": 1.437, "RPBE": 1.182, "r2SCAN+rVV10": 1.606}, "relaxed_work_of_separation_J_per_m2": {"r2SCAN": 1.419, "PBEsol": 1.418, "RPBE": 1.162, "r2SCAN+rVV10": 1.586}, "agreement_on_the_lowest_work": "The methods span 0.424 J/m², or 30% of their mean size.", "peak_traction_GPa": {"r2SCAN": 8.22, "PBEsol": 7.44, "RPBE": 6.67, "r2SCAN+rVV10": 8.42}, "agreement_on_the_traction": "The methods span 1.75 GPa, or 23% of their mean size.", "opening_at_the_peak_r2SCAN_ang": 0.7, "Griffith_toughness_r2SCAN_MPa_sqrt_m": [0.291, 0.298], "stiffness_along_the_normal_r2SCAN_GPa": 71, "cut": {"bonds_broken_in_the_cell": "2 Mg–Mg of 3.16 Å, 4 Mg–Mg of 3.17 Å", "outermost_atoms": "1 Mg on both faces", "gap_between_its_atomic_planes_ang": 1.83, "bonds_broken_per_nm2": 36.8, "rigid_work_per_broken_bond_r2SCAN_eV": 0.24}, "perfect_crystal_r2SCAN": {"space_group": "P6_3/mmc (194)", "conventional_cell_to_which_the_indices_refer": {"a_ang": 3.173, "c_ang": 5.145, "gamma": 120.0}, "atoms": [{"element": "Mg", "neighbours_ang": "6 Mg at 3.158, 6 Mg at 3.173"}]}, "rigid_opening_r2SCAN": {"columns": ["opening_ang", "energy_J_per_m2", "traction_GPa"], "rows": ["0 | 0.0 | 0.01", "0.15 | 0.029 | 3.66", "0.3 | 0.103 | 6.03", "0.45 | 0.206 | 7.44", "0.6 | 0.323 | 8.11", "0.7 | 0.405 | 8.22", "0.8 | 0.487 | 8.12", "1.05 | 0.681 | 7.24", "1.4 | 0.904 | 5.46", "1.9 | 1.122 | 3.33", "2.6 | 1.289 | 1.64", "3.6 | 1.393 | 0.57", "apart | 1.441 | –"]}, "starts_on_the_coarser_mesh_r2SCAN": [{"start": "the rigid cut", "work_J_per_m2": 1.42, "ended": "as the one given"}, {"start": "the rigid cut", "cut": {"bonds_broken_in_the_cell": "8 Mg–Mg of 3.16 Å, 4 Mg–Mg of 3.17 Å", "outermost_atoms": "1 Mg on both faces", "shape": "the sides interlock by 0.92 Å"}, "work_J_per_m2": 2.58}, {"start": "a shake of the best", "work_J_per_m2": 1.42}], "relaxed_slab_r2SCAN": {"work_function_eV": 3.7, "outermost_atoms_of_either_face": [{"element": "Mg", "depth_ang": 0.0, "moved_outwards_ang": -0.06, "moved_sideways_ang": 0.0, "neighbours_ang": "4 Mg at 3.117, 2 Mg at 3.142, 2 Mg at 3.173"}, {"element": "Mg", "depth_ang": 0.76, "moved_outwards_ang": 0.09, "moved_sideways_ang": 0.0, "neighbours_ang": "4 Mg at 3.117, 2 Mg at 3.173, 2 Mg at 3.216, 2 Mg at 3.228"}], "structure": {"cell_ang": [[3.173, 0.0, 0.0], [0.0, 5.145, 0.0], [0.0, 0.0, 27.2]], "atoms_ang": ["Mg 0.000 -1.286 6.312", "Mg 1.587 -3.859 7.075", "Mg 1.587 -1.286 9.025", "Mg 3.173 -3.859 9.873", "Mg 3.173 -1.286 11.746", "Mg 4.760 -3.859 12.662", "Mg 4.760 -1.286 14.494", "Mg 6.346 -3.859 15.410", "Mg 6.346 -1.286 17.283", "Mg 7.933 -3.859 18.131", "Mg 7.933 -1.286 20.081", "Mg 9.519 -3.859 20.843"]}}, "run_times": ["r²SCAN relaxation of the crystal, in VASP (2 atoms): 332 s on 16 vCPUs (Intel Xeon).", "a search of cuts and their faces on the learned potential PET-MAD (12 atoms): 101 s on 16 vCPUs (AMD EPYC).", "r²SCAN relaxation of a slab, in VASP, 2 runs (12 atoms): 185 to 489 s each on 16 vCPUs (Intel Xeon).", "r²SCAN relaxation of a slab, from a shake, in VASP (12 atoms): 280 s on 16 vCPUs (Intel Xeon).", "r²SCAN single point of a slab, in VASP, 4 runs (12 atoms): 100 to 204 s each on 16 vCPUs (AMD EPYC, Intel Xeon).", "r²SCAN single point of the closed cell, in VASP (12 atoms): 196 s on 16 vCPUs (Intel Xeon).", "r²SCAN single point of a partly opened cut, in VASP, 11 runs (12 atoms): 191 to 356 s each on 16 vCPUs (AMD EPYC, Intel Xeon).", "PBEsol relaxation of the crystal, in VASP (2 atoms): 34 s on 16 vCPUs (AMD EPYC).", "PBEsol single point of the closed cell, in VASP (12 atoms): 112 s on 16 vCPUs (AMD EPYC).", "PBEsol single point of a slab, in VASP, 2 runs (12 atoms): 120 to 139 s each on 16 vCPUs (AMD EPYC).", "PBEsol single point of a partly opened cut, in VASP (12 atoms): 127 s on 16 vCPUs (AMD EPYC).", "RPBE relaxation of the crystal, in VASP (2 atoms): 51 s on 16 vCPUs (AMD EPYC).", "RPBE single point of the closed cell, in VASP (12 atoms): 72 s on 16 vCPUs (AMD EPYC).", "RPBE single point of a slab, in VASP, 2 runs (12 atoms): 87 to 131 s each on 16 vCPUs (AMD EPYC).", "RPBE single point of a partly opened cut, in VASP (12 atoms): 104 s on 16 vCPUs (AMD EPYC).", "r²SCAN+rVV10 single point of the closed cell, in VASP (12 atoms): 204 s on 16 vCPUs (AMD EPYC).", "r²SCAN+rVV10 single point of a slab, in VASP, 2 runs (12 atoms): 230 to 326 s each on 16 vCPUs (AMD EPYC, Intel Xeon).", "r²SCAN+rVV10 single point of a partly opened cut, in VASP (12 atoms): 238 s on 16 vCPUs (AMD EPYC).", "a search of faces in a wider cell on the learned potential PET-MAD, 4 runs (24 to 48 atoms): 218 to 621 s each on 16 vCPUs (AMD EPYC).", "r²SCAN phonons and stiffness of the unstrained crystal, in VASP (36 atoms): 1,372 s on 32 vCPUs (AMD EPYC)."]}